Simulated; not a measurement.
{"formula": "Mg2NbN3", "space_group": "Cmc2_1", "property": "band gap under pressure", "method": {"name": "r²SCAN, from cells of slightly less and more volume with the shape and atoms relaxed, at 0 K", "program": "dft", "known_error": "In our tests of r²SCAN on nine mostly stiff crystals without moments, the gap's dE/d ln V was on average 1.0 eV from the measured one and its dE/dP 7 meV per GPa, though a soft crystal's error per GPa can be many times that."}, "notes": ["The remaining notes are on the crystal's structure and ground state.", "The gap in r²SCAN is typically 20 to 30% too narrow, by our tests."], "caution": "Some of these results are doubtful; see the notes after them.", "structure": {"cell": {"a": 10.131, "b": 5.967, "c": 5.22}, "sites": [["Mg", "8b", 0.1691, 0.1619, 0], ["Nb", "4a", 0, 0.331, 0.5001], ["N", "4a", 0, 0.3486, 0.8813], ["N", "8b", 0.1558, 0.1753, 0.403]], "relaxed_in": "r²SCAN", "starting_structure": "a calculated one from the Materials Project"}, "values": {"gap_slope_with_pressure_meV_per_GPa": -2.6, "gap_slope_with_log_volume_eV": 0.3, "least_direct_gap_slope_with_log_volume_eV": -0.65, "hydrostatic_bulk_modulus_GPa": 118}, "ground_state": {"method": "r²SCAN", "program": "dft", "energy_above_hull_meV_per_atom": 44, "band_gap_eV": 3.06, "magnetic_order": "none"}, "notes_on_the_results": {"notes": ["With 2% less and more volume (steps of 0.02 in ln V), and the shape and atoms relaxed, the pressure changes by +2.33 and −2.37 GPa, which is a bulk modulus of 118 GPa. Each 1% of volume changes a by 0.16%, b by 0.08% and c by 0.76%.", "The r²SCAN gap changes by −3 meV when squeezed and by +9 meV when stretched, so dE/d ln V is 0.30 eV and dE/dP is −2.6 meV per GPa. The two sides differ, so that slope is rough.", "The least direct gap changes by +15 meV when squeezed and by −11 meV when stretched, so its dE/d ln V is −0.65 eV and its dE/dP is 5.5 meV per GPa.", "A slope of under 1 eV in the volume is within the method's error, so even its sign is unsure.", "The remaining notes are on the crystal's structure and ground state.", "The crystal lies 44 meV per atom above another structure of this formula, one from the Materials Project in space group C2/c."]}, "run_times": {"this_property": ["r²SCAN relaxation in a fixed cell, 8 runs (12 atoms, 240 k-points): from 9 s (2 steps) to 24 s (4 steps) on 16 vCPUs, summing to 2.2 min.", "r²SCAN single point with band energies, 3 runs (12 atoms, 72 k-points, bands at 52 k-points): 13 s each on 4 vCPUs (Intel Xeon), summing to 39 s.", "Together these used 38 vCPU-minutes."]}}